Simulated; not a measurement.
{"formula": "Ba2HfZrN4", "space_group": "P4mm", "property": "Raman spectrum", "method": {"name": "harmonic modes at Γ, from force constants, Born charges and Raman tensors by perturbation theory in r²SCAN, with Placzek's formula for a powder's areas at 532 nm and 300 K, off resonance", "program": "The DFT code, with our own scripts for the modes, their symmetries and their areas", "known_error": "In our tests on 40 insulators, half of 110 measured Raman lines were met within 1.4%, and nine in ten within 7%; the line of largest area was the one that is measured strongest in 8 of 10 crystals (whose spectra we took from memory), and no efficiency was set against a measured one."}, "notes": ["Strongest means of largest area. Widths aren't calculated, and a narrow line may stand taller.", "Only a few kinds of bond are examined in naming a mode's motion, so it may also stretch others.", "Stability away from Γ wasn't calculated.", "The values leave out spin–orbit coupling.", "The remaining notes are on the crystal's structure and ground state.", "The gap in r²SCAN is typically 20 to 30% too narrow, by our tests."], "caution": "Some of these results are doubtful; see the notes after them.", "values": {"lines_allowed_by_symmetry": 14, "strongest_line_cm-1": 715, "strongest_line_percent_of_area": 27, "strongest_line_efficiency_1e-9_per_cm_per_sr": 620, "total_efficiency_1e-9_per_cm_per_sr": 2300, "lines": [{"frequency_cm-1": 73, "symmetry": "E", "area_percent_of_strongest": 13, "kinetic_energy_and_motion": "Ba 58%, Hf 26%"}, {"frequency_cm-1": 81, "symmetry": "E", "area_percent_of_strongest": 18, "kinetic_energy_and_motion": "Ba 95%"}, {"frequency_cm-1": 105, "symmetry": "A1", "area_percent_of_strongest": 4, "kinetic_energy_and_motion": "Ba 56%, Hf 24%"}, {"frequency_cm-1": 117, "symmetry": "A1", "area_percent_of_strongest": 19, "kinetic_energy_and_motion": "Ba 97%"}, {"frequency_cm-1": 161, "symmetry": "E", "area_percent_of_strongest": 1, "kinetic_energy_and_motion": "N 52%, Zr 27%, Hf 20%"}, {"frequency_cm-1": 203, "symmetry": "A1", "area_percent_of_strongest": 37, "kinetic_energy_and_motion": "Zr 54%, Hf 34%"}, {"frequency_cm-1": 217, "symmetry": "E", "area_percent_of_strongest": 1, "kinetic_energy_and_motion": "N 92%"}, {"frequency_cm-1": 250, "symmetry": "E", "area_percent_of_strongest": 59, "kinetic_energy_and_motion": "N 52%, Zr 29%, Hf 18%"}, {"frequency_cm-1": 327, "symmetry": "B1", "area_percent_of_strongest": 40, "kinetic_energy_and_motion": "N 100%"}, {"frequency_cm-1": 398, "symmetry": "E", "area_percent_of_strongest": 3, "kinetic_energy_and_motion": "N 86%; stretches Zr–N and Hf–N"}, {"frequency_cm-1": 476, "symmetry": "A1", "area_percent_of_strongest": 4, "kinetic_energy_and_motion": "N 81%"}, {"frequency_cm-1": 593, "symmetry": "E", "area_percent_of_strongest": 73, "kinetic_energy_and_motion": "N 99%; stretches Hf–N and Zr–N"}, {"frequency_cm-1": 623, "symmetry": "A1", "area_percent_of_strongest": "<1", "kinetic_energy_and_motion": "N 94%"}, {"frequency_cm-1": 715, "symmetry": "A1", "area_percent_of_strongest": 100, "kinetic_energy_and_motion": "N 91%; stretches Hf–N and Zr–N"}], "optical_modes_by_where_symmetry_allows_them": {"Raman": "B1", "Raman and infrared": "6A1 + 7E"}, "mean_electronic_permittivity": 6.63}, "structure": {"cell": {"a": 4.15, "c": 8.404}, "sites": [["Ba", "1a", 0, 0, 0], ["Ba", "1b", 0.5, 0.5, 0.3034], ["Hf", "1a", 0, 0, 0.5603], ["Zr", "1b", 0.5, 0.5, 0.7336], ["N", "1a", 0, 0, 0.3248], ["N", "1b", 0.5, 0.5, 0.9701], ["N", "2c", 0.5, 0, 0.6427]], "relaxed_in": "r²SCAN", "starting_structure": "a calculated one from the Open Quantum Materials Database"}, "ground_state": {"method": "r²SCAN", "program": "dft", "energy_above_hull_meV_per_atom": 0, "magnetic_order": "none"}, "notes_on_the_results": {"notes": ["The line at 593 cm⁻¹ is 73% as strong as the strongest, so the calculation's error could make them change places.", "In the vibration at 715 cm⁻¹, with the largest move of an atom taken as 0.1 Å, the first-order changes of length include 0.00 to +0.11 Å for Hf–N (1.98 to 2.19 Å long, and changing most at 1.98), −0.01 to +0.11 Å for Zr–N (1.99 to 2.21 Å long, and changing most at 1.99) and −0.10 to −0.01 Å for Ba–N (2.73 to 2.95 Å long, and changing most at 2.73).", "For the three strongest lines, the sites with at least 15% of the kinetic energy are: N1 (48%) and N2 (43%) in the A1 line at 715 cm⁻¹; N3 (99%) in the E line at 593 cm⁻¹; Zr (29%), N1 (26%), N2 (25%) and Hf (18%) in the E line at 250 cm⁻¹. An element's sites are numbered in the structure's order.", "With a least direct gap of only 1.57 eV in r²SCAN, the Raman strengths are rough, and in our test a gap of 1.2 eV gave ZnO the wrong strongest line. They grow fast as a gap narrows, so any error in the gap shows in them, and a laser of 2.33 eV that is near the real gap, or above it, gives other strengths, by resonance.", "Polar modes are given at their transverse frequencies, with only the Raman area that is scattered within about 15 cm⁻¹ of those. Their longitudinal and oblique waves scatter at other frequencies, up to 746 cm⁻¹, and are left out of the lines, the total and the shares."]}, "run_times": {"this_property": ["r²SCAN DFPT Γ-point phonons, permittivity and Born charges with their ground state (8 atoms, 100 k-points, further k-points of its own for the field's response): 31 s on 16 vCPUs (AMD EPYC).", "r²SCAN DFPT Raman tensors and χ⁽²⁾ with their ground state (8 atoms, 108 k-points, 500-point k-mesh for the density and further k-points of its own for the field's response): 4.1 min on 16 vCPUs (Intel Xeon).", "Together these used 74 vCPU-minutes."]}}